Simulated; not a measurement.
{"formula": "Cs4Sb2O5", "space_group": "Cm", "property": "infrared spectrum", "method": {"name": "r²SCAN+rVV10, from the harmonic vibrations at Γ and the Born charges, with the response to a field in r²SCAN", "program": "dft", "known_error": "In our tests of r²SCAN on 200 measured infrared and Raman lines of 41 crystals, half of the frequencies were within 1.6% and nine in ten within 7%, soft ones worst, but no intensity was compared with a measurement."}, "notes": ["By symmetry, the optical modes are 18A′ + 12A″, seen in both Raman and infrared spectra.", "Only a few kinds of bond are examined in naming a mode's motion, so it may also stretch others.", "The lines are at their harmonic, transverse frequencies. Stability away from Γ wasn't calculated. Intensities are areas, averaged over directions and for a mole of the formula as it's written. A relative one has the largest as 100. Brackets give the direction of the field that is absorbed. Only the main shares of the kinetic energy are given.", "The values leave out spin–orbit coupling.", "The remaining notes are on the crystal's structure and ground state.", "A real form can lie above another if it is made at high pressure or temperature. DFT can also misrank two forms, as r²SCAN puts rutile above anatase, and hcp Co above bcc.", "The gap in r²SCAN+rVV10 is typically 20 to 30% too narrow, by our tests."], "caution": "Some of these results are doubtful; see the notes after them.", "values": {"infrared_active_lines": 30, "strongest_line_cm-1": 616, "its_intensity_km_per_mol": 1355, "total_intensity_km_per_mol": 4345, "highest_polar_longitudinal_frequency_cm-1": 727, "lines": [{"frequency_cm-1": 22, "symmetry": "A″ (∥ b)", "relative_intensity": 0, "raman_active": true, "kinetic_energy": "O 74%, Cs 26%", "motion": "bends Sb₂O₅ groups"}, {"frequency_cm-1": 36, "symmetry": "A′ (⊥ b)", "relative_intensity": 0, "raman_active": true, "kinetic_energy": "Cs 93%"}, {"frequency_cm-1": 52, "symmetry": "A′ (⊥ b)", "relative_intensity": 0, "raman_active": true, "kinetic_energy": "Cs 54%, Sb 28%, O 18%"}, {"frequency_cm-1": 56, "symmetry": "A″ (∥ b)", "relative_intensity": 0, "raman_active": true, "kinetic_energy": "Cs 81%"}, {"frequency_cm-1": 58, "symmetry": "A′ (⊥ b)", "relative_intensity": 1, "raman_active": true, "kinetic_energy": "Cs 88%"}, {"frequency_cm-1": 60, "symmetry": "A″ (∥ b)", "relative_intensity": 0, "raman_active": true, "kinetic_energy": "Cs 70%, O 21%"}, {"frequency_cm-1": 64, "symmetry": "A′ (⊥ b)", "relative_intensity": 0, "raman_active": true, "kinetic_energy": "Cs 93%"}, {"frequency_cm-1": 66, "symmetry": "A′ (⊥ b)", "relative_intensity": 0, "raman_active": true, "kinetic_energy": "Cs 71%, Sb 21%"}, {"frequency_cm-1": 73, "symmetry": "A′ (⊥ b)", "relative_intensity": 4, "raman_active": true, "kinetic_energy": "Cs 60%, Sb 33%"}, {"frequency_cm-1": 74, "symmetry": "A″ (∥ b)", "relative_intensity": 0, "raman_active": true, "kinetic_energy": "Cs 71%"}, {"frequency_cm-1": 77, "symmetry": "A″ (∥ b)", "relative_intensity": 0, "raman_active": true, "kinetic_energy": "Sb 65%, O 24%", "motion": "turns Sb₂O₅ groups"}, {"frequency_cm-1": 88, "symmetry": "A′ (⊥ b)", "relative_intensity": 3, "raman_active": true, "kinetic_energy": "Cs 78%"}, {"frequency_cm-1": 92, "symmetry": "A″ (∥ b)", "relative_intensity": 5, "raman_active": true, "kinetic_energy": "Cs 61%, Sb 27%"}, {"frequency_cm-1": 93, "symmetry": "A′ (⊥ b)", "relative_intensity": 0, "raman_active": true, "kinetic_energy": "Cs 67%, Sb 21%"}, {"frequency_cm-1": 100, "symmetry": "A′ (⊥ b)", "relative_intensity": 4, "raman_active": true, "kinetic_energy": "Sb 44%, Cs 36%, O 20%"}, {"frequency_cm-1": 113, "symmetry": "A′ (⊥ b)", "relative_intensity": 9, "raman_active": true, "kinetic_energy": "O 34%, Cs 33%, Sb 33%"}, {"frequency_cm-1": 113, "symmetry": "A″ (∥ b)", "relative_intensity": 13, "raman_active": true, "kinetic_energy": "O 88%", "motion": "bends Sb₂O₅ groups"}, {"frequency_cm-1": 122, "symmetry": "A″ (∥ b)", "relative_intensity": 2, "raman_active": true, "kinetic_energy": "O 92%", "motion": "turns Sb₂O₅ groups"}, {"frequency_cm-1": 196, "symmetry": "A′ (⊥ b)", "relative_intensity": 11, "raman_active": true, "kinetic_energy": "O 70%, Sb 29%", "motion": "bends Sb₂O₅ groups"}, {"frequency_cm-1": 200, "symmetry": "A″ (∥ b)", "relative_intensity": 0, "raman_active": true, "kinetic_energy": "O 89%", "motion": "bends Sb₂O₅ groups"}, {"frequency_cm-1": 252, "symmetry": "A″ (∥ b)", "relative_intensity": 2, "raman_active": true, "kinetic_energy": "O 94%", "motion": "bends Sb₂O₅ groups"}, {"frequency_cm-1": 259, "symmetry": "A′ (⊥ b)", "relative_intensity": 6, "raman_active": true, "kinetic_energy": "O 68%, Sb 32%", "motion": "bends Sb₂O₅ groups"}, {"frequency_cm-1": 287, "symmetry": "A′ (⊥ b)", "relative_intensity": 13, "raman_active": true, "kinetic_energy": "O 84%, Sb 16%", "motion": "bends Sb₂O₅ groups"}, {"frequency_cm-1": 303, "symmetry": "A′ (⊥ b)", "relative_intensity": 2, "raman_active": true, "kinetic_energy": "O 90%", "motion": "bends Sb₂O₅ groups"}, {"frequency_cm-1": 352, "symmetry": "A′ (⊥ b)", "relative_intensity": 20, "raman_active": true, "kinetic_energy": "O 80%, Sb 20%", "motion": "stretches Sb–O symmetrically"}, {"frequency_cm-1": 616, "symmetry": "A′ (⊥ b)", "relative_intensity": 100, "raman_active": true, "kinetic_energy": "O 91%", "motion": "stretches Sb–O"}, {"frequency_cm-1": 642, "symmetry": "A″ (∥ b)", "relative_intensity": 90, "raman_active": true, "kinetic_energy": "O 87%", "motion": "stretches Sb–O antisymmetrically"}, {"frequency_cm-1": 648, "symmetry": "A″ (∥ b)", "relative_intensity": 6, "raman_active": true, "kinetic_energy": "O 87%", "motion": "stretches Sb–O antisymmetrically"}, {"frequency_cm-1": 705, "symmetry": "A′ (⊥ b)", "relative_intensity": 9, "raman_active": true, "kinetic_energy": "O 92%", "motion": "stretches Sb–O symmetrically"}, {"frequency_cm-1": 715, "symmetry": "A′ (⊥ b)", "relative_intensity": 18, "raman_active": true, "kinetic_energy": "O 93%", "motion": "stretches Sb–O"}]}, "structure": {"cell": {"a": 10.508, "b": 6.895, "c": 8.115, "beta": 99.52}, "sites": [["Cs", "2a", 0, 0, 0], ["Cs", "2a", 0.0089, 0, 0.5127], ["Cs", "2a", 0.3316, 0, 0.3497], ["Cs", "2a", 0.6623, 0, 0.6506], ["Sb", "2a", 0.3585, 0, 0.8399], ["Sb", "2a", 0.6562, 0, 0.1825], ["O", "2a", 0.5419, 0, 0.9602], ["O", "4b", 0.0861, 0.2854, 0.287], ["O", "4b", 0.378, 0.2131, 0.6957]], "relaxed_in": "r²SCAN+rVV10", "starting_structure": "a calculated one from the Materials Project"}, "ground_state": {"method": "r²SCAN+rVV10", "program": "dft", "energy_above_hull_meV_per_atom": 11, "magnetic_order": "none"}, "notes_on_the_results": {"notes": ["The second strongest line, at 642 cm⁻¹, is 90% as strong as the strongest, so a small error could make them change places.", "The Born charges, as means over directions and each element's atoms, are 1.35 for Cs, 1.99 for Sb and −1.88 for O. A line's dipole needn't follow from the mean Born charges, since their principal values run from 0.89 to 1.77 for Cs, from 1.32 to 2.53 for Sb and from −3.96 to −0.92 for O.", "The lowest vibration at Γ, at 22 cm⁻¹, is too near zero to tell whether the crystal would distort.", "The stiffness against its softest strain is too small, or too uncertain, to tell whether the structure is mechanically stable.", "The remaining notes are on the crystal's structure and ground state.", "The crystal lies 11 meV per atom above another structure of this formula, one built by analogy with a form of Rb₄Sb₂O₅, in space group Pnma."]}, "run_times": {"this_property": ["r²SCAN+rVV10 finite-difference Γ-point phonons with their ground state (11 atoms, 36 k-points): 83 s on 16 vCPUs (AMD EPYC).", "r²SCAN DFPT permittivity and Born charges with their ground state (11 atoms, 36 k-points, further k-points of its own for the field's response): 15 s on 16 vCPUs (AMD EPYC).", "Together these used 26 vCPU-minutes."]}}